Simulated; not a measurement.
{"formula": "Zr4InN", "space_group": "P2/m", "property": "optical response and colour of a metal", "method": {"name": "r²SCAN", "program": "dft", "known_error": "In our tests on 21 metals, its reflectance near 633 nm missed the measured one by 4 percentage points in the median, but by 19 to 28 in copper, TiN and AuAl₂, and in an earlier test by 38 in VN."}, "notes": ["The spectrum is that of independent particles, without local fields or spin–orbit coupling. The free electrons' damping isn't calculated, but taken as 0.1 eV. The transitions between bands are smeared by 0.1 eV, and their lifetimes, which would smooth peaks and dips, are left out.", "A reflectance is a flat surface's at normal incidence, and the colour is that of its mirror reflection in daylight. They and ε are means over polarisations. The film is free-standing and has that mean ε, and the sunlight is AM1.5G. The sphere is far smaller than the wavelength, and a value for a range is a mean over photon energy.", "The lowest plasmon is taken as the first energy at which ε₁ rises through zero with an ε₂ under 2, or under 5 if that zero is sharp. The strongest peak of energy loss can lie far higher. Over 8 eV ε₁ often grazes zero, so the plasmon can be many eV wide, and another zero could have counted. Its energy hasn't been tested against measurement."], "structure": {"cell": {"a": 5.48, "b": 3.281, "c": 13.219, "beta": 98.47}, "sites": [["Zr", "1a", 0, 0, 0], ["Zr", "1e", 0.5, 0.5, 0], ["Zr", "2m", 0.1419, 0, 0.4011], ["Zr", "2m", 0.4487, 0, 0.2124], ["Zr", "2n", 0.0712, 0.5, 0.8059], ["In", "2n", 0.3461, 0.5, 0.6002], ["N", "2m", 0.29, 0, 0.8992]], "relaxed_in": "r²SCAN", "starting_structure": "a calculated one from the Alexandria database"}, "values": {"unscreened_plasma_energy_of_free_electrons_eV": 2.26, "least_unscreened_plasma_energy_over_polarisations_eV": 1.81, "polarisation_of_plasmon_and_onset": "in the direction in which the crystal conducts best", "lowest_plasmon_eV": 14.74, "interband_onset_eV": null, "reflectance_percent": {"450 nm": 50, "550 nm": 50, "633 nm": 54, "650 nm": 54}, "permittivity_at_633_nm": {"ε1": -0.58, "ε2": 19}, "interband_ε2": {"0.5 eV": 63, "0.75 eV": 48, "1 eV": 37, "1.25 eV": 28, "1.5 eV": 25, "2 eV": 18, "3 eV": 14, "5 eV": 8.6}, "plasmonic_quality_−ε1/ε2_at_633_nm": 0.03, "colour_CIELAB": {"L*": 76, "a*": 1, "b*": 1, "C*": 2}, "sunlight_absorbed_by_an_opaque_piece_percent": 44, "daylight_through_a_10_nm_film_percent": 26, "width_of_hyperbolic_range_eV": 0.0, "absorption_of_a_small_sphere_in_water_um2_per_um3": {"400 to 700 nm": 15, "700 to 1350 nm": 5.2}, "mean_interband_ε2_from_800_to_2500_nm": 39}, "ground_state": {"method": "r²SCAN", "program": "dft", "energy_above_hull_meV_per_atom": 89, "magnetic_order": "none"}, "notes_on_the_results": {"notes": ["The DFT code found the electrons' ground state again for the spectrum, with its own PAW datasets, at the structure that an earlier build had relaxed. The spectrum's ε₁ includes, at each photon energy, the part from the empty bands above those that are summed, and from the atoms' cores where their datasets allow that.", "The free electrons' plasma energy is 2.26 eV (2.8 along b, 2.1 at 37° from c and 1.8 at 45° from a). The plasmon is given for light polarised in the direction in which the crystal conducts best. That polarisation's ε₁ first rises through zero at 1.31 eV, but with an ε₂ of 25 that is too damped to count as a plasmon. The lowest zero that is sharp, or has little loss, is the plasmon at 14.74 eV.", "For light polarised in the direction in which the crystal conducts best, the ε₂ of the transitions between bands is already over 1 at 0.3 eV, the lowest energy that is looked at, so no onset is given. A clear window, in which it stays under 1 just above the plasmon, is looked for only where the plasmon lies under 5 eV.", "At 633 nm, by axis, ε is −1.6 + 19i at 25° from c, −0.28 + 22i along b and 0.18 + 17i at 17° from a. Depending on the polarisation, the reflectance runs from 51 to 55%, a contrast of 5 points by the unrounded values.", "The absorption of a small sphere of it in water has no strong, clear peak between 0.5 and 5 eV, but rises to 55 μm² per μm³ by 5 eV. The sphere's plasmon needs ε₁ near −3.5 and a small ε₂.", "From 1.40 eV to 3.34 eV, ε₁ is negative for one polarisation and positive for another, and that is the widest of several such stretches. But to count as hyperbolic it has to be larger in size than ε₂ in both, and no such range is 0.05 eV wide. Within that stretch it comes nearest at 1.76 eV, where ε is −3.3 + 23i perpendicular to the ab plane and 3.6 + 24i along b.", "ε₁ only grazes zero at the plasmon of 14.74 eV, so a small change in ε₁ would remove that crossing. At energies just above the plasmon it stays under 0.01, and it turns negative again at 14.85 eV. Its widest positive stretch after that is from 15.13 eV to the spectrum's end, at 24.00 eV."]}, "run_times": {"this_property": ["r²SCAN single point with independent-particle optics (12 atoms, 252 k-points, 109 empty bands, k·p interpolation between 126 of the k-points): 74 s on 16 vCPUs (Intel Xeon)."]}}